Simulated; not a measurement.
{"formula": "Y6NSe3S2", "space_group": "C2/m", "property": "electric field gradients and quadrupole couplings", "method": {"name": "r²SCAN", "program": "dft", "known_error": "In our tests on 74 crystals, 83 quadrupole couplings of various elements lay typically 10% from the measured ones, and within 25% four times in five, though small ones can be far off."}, "notes": ["The gradients are for atoms at rest. Vzz is the tensor's principal value of largest size. A coupling is the size of eQVzz/h, for the isotope's tabulated quadrupole moment Q (Stone, IAEA, INDC(NDS)-0833, 2021). A site's number counts its element's sites in the structure's order."], "caution": "Some of these results are doubtful; see the notes after them.", "structure": {"cell": {"a": 6.743, "b": 11.66, "c": 6.916, "beta": 108.93}, "sites": [["Y", "4i", 0.2369, 0, 0.7867], ["Y", "8j", 0.2243, 0.1544, 0.2105], ["N", "2a", 0, 0, 0], ["Se", "2d", 0, 0.5, 0.5], ["Se", "4h", 0, 0.1714, 0.5], ["S", "4g", 0, 0.3339, 0]], "relaxed_in": "r²SCAN", "starting_structure": "a calculated one from the Alexandria database"}, "values": {"sites": {"Y1": {"Vzz_1e21_V_per_m2": 0.62, "asymmetry": 0.15}, "Y2": {"Vzz_1e21_V_per_m2": 0.58, "asymmetry": 0.97}, "N": {"Vzz_1e21_V_per_m2": 0.18, "asymmetry": 0.68, "Vzz_axis": "at 62° to its shortest bond (to Y)", "isotope": "14N", "quadrupole_coupling_size_MHz": 0.089, "highest_NQR_line_MHz": 0.082}, "Se1": {"Vzz_1e21_V_per_m2": -4.65, "asymmetry": 0.48}, "Se2": {"Vzz_1e21_V_per_m2": 3.41, "asymmetry": 0.88}, "S": {"Vzz_1e21_V_per_m2": -0.99, "asymmetry": 0.01, "isotope": "33S", "quadrupole_coupling_size_MHz": 1.66, "highest_NQR_line_MHz": 0.832}}}, "ground_state": {"method": "r²SCAN", "program": "dft", "energy_above_hull_meV_per_atom": 29, "magnetic_order": "none"}, "notes_on_the_results": {"notes": ["At N, a coarser mesh of k-points changes the gradient by 9%.", "By Löwdin's projections, N's p orbital along the axis of Vzz holds 1.41 electrons, and the two across it 1.41 each on average. These counts move charge from anions to cations, so they compare only between sites with like neighbours, and to about 0.03 electron. In our tests an imbalance of under 0.2 electron followed the gradient poorly.", "At Y1, Y2, Se1, Se2 and S, a coarser mesh of k-points may change the gradient by up to a quarter, or by 0.04 × 10²¹ V/m² where it is small.", "Where the asymmetry is near 1, Vzz's sign and axis say little."]}, "run_times": {"this_property": ["r²SCAN single point with electric field gradients, 2 runs (12 atoms): 10 s (360 k-points) and 26 s (768 k-points) on 16 vCPUs (AMD EPYC).", "r²SCAN single point (12 atoms, 360 k-points): 17 s on 16 vCPUs (AMD EPYC).", "Together these used 14 vCPU-minutes."]}}